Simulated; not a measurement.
{"formula": "La2RuCu2", "space_group": "C2/m", "property": "orbital make-up of the electronic states", "method": {"name": "r²SCAN, with Löwdin's projections of the states", "program": "our DFT code", "known_error": "In our tests on 61 crystals, our DFT code and VASP agreed within 0.05 eV on a centre and 1 point on a share nine times in ten, but another choice of orbitals often changes a share by 10 to 60% of itself, and typically moves a centre by 0.1 eV, or by 0.3 for an early metal's d and 0.7 for a metal's p."}, "notes": ["Our DFT code projects the states on free atoms' orbitals, made orthogonal by Löwdin's method, and our own script averages over energy, so counts and shares are approximate.", "A shell's centre is the mean energy of the middle 80% of its filled states, over all its element's atoms, and its marks are the means around their 10% and 90% points. Its count includes its share of the bonds, so a formally empty shell has one too.", "Energies are from the Fermi level, and states are counted down to −12 eV, or −17 for La 5d. A shell may have gaps between its marks, so its centre is a mean and needn't be a level. Weight in a distant band can pull a mark far out, and the centre too.", "Densities of states are of both spins, and are converged to about 5%, except beside narrow peaks and in dips. Those at the Fermi level are averaged over about 0.1 eV, so beside a steep edge they take in its tail.", "The rest of the states lies in shells that aren't named, such as most elements' outer s, or in no orbital, as between the atoms. Most metals' empty p shells aren't projected on, so their neighbours' counts and shares take in part of that weight.", "The d shell of La is wide enough to take in part of the neighbours' states, so its weight in the filled states and at the Fermi level can be too high.", "The f shell of La is empty in the free atom, so its count is mixed in from other states, and its weight in the filled states and at the Fermi level depends much on the projection."], "values": {"filled_shells": {"La 5d": {"electrons_per_atom": 2.2, "centre_eV": -2.12, "lower_mark_eV": -4.1, "upper_mark_eV": -0.4}, "La 4f": {"electrons_per_atom": 0.2, "centre_eV": -1.64, "lower_mark_eV": -3.5, "upper_mark_eV": -0.3}, "Ru 4d": {"electrons_per_atom": 7.6, "centre_eV": -1.78, "lower_mark_eV": -3.6, "upper_mark_eV": -0.7}, "Cu 3d": {"electrons_per_atom": 9.7, "centre_eV": -3.08, "lower_mark_eV": -3.6, "upper_mark_eV": -2.1}}, "states_at_the_fermi_level_per_eV_per_atom": 0.73, "mean_states_per_eV_per_atom_in_ranges_from_the_fermi_level": {"−1.5 to 0 eV": 0.99, "−0.3 to 0 eV": 0.58, "0 to 0.3 eV": 0.76, "0 to 1.5 eV": 0.8}, "shares_at_the_fermi_level_percent": {"La 5d": 50, "Ru 4d": 15, "Cu 3d": 6, "La 4f": 4, "the rest": 24}, "states_at_the_fermi_level_per_eV_per_atom_of_its_element": {"La 5d": 0.91, "La 4f": 0.077, "Ru 4d": 0.55, "Cu 3d": 0.11}}, "structure": {"cell": {"a": 10.881, "b": 4.046, "c": 11.648, "beta": 117.65}, "sites": [["La", "4i", 0.0711, 0, 0.3659], ["La", "4i", 0.2131, 0, 0.1249], ["Ru", "4i", 0.2772, 0, 0.7034], ["Cu", "4i", 0.3799, 0, 0.4142], ["Cu", "4i", 0.4885, 0, 0.1026]], "relaxed_in": "r²SCAN", "starting_structure": "a calculated one from the Alexandria database"}, "ground_state": {"method": "r²SCAN", "program": "our DFT code", "energy_above_hull_meV_per_atom": 65, "magnetic_order": "none"}, "notes_on_the_results": {"notes": ["Within 1.5 eV of the Fermi level the density of states, per eV and atom and averaged over about 0.1 eV, is highest (1.91) at the lower end of that range. Within 1.5 eV of the Fermi level it is lowest (0.49) at −0.30 eV."]}, "run_times": {"this_property": ["Our DFT code, r²SCAN single point with density of states (10 atoms, 10×10×10 k-mesh, 18×18×18 k-mesh for the density of states): 7.4 min on 16 vCPUs (AMD EPYC)."]}}